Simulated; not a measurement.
{"formula": "PdSbO4", "space_group": "P2/c", "property": "Bader charges", "method": {"name": "r²SCAN, with Bader's analysis of the density", "program": "our DFT code", "known_error": "In our tests on over 100 crystals, our DFT code's and VASP's mean charges of an element differed by 0.01 e in the median, and by about 0.3 e at most, in perchlorates, where our DFT code's match a calculation with all the electrons."}, "notes": ["Sites are numbered by element in the order of the structure's list, and are given only where an element's atoms differ by 0.05 e or more.", "A Bader charge is not an oxidation state: in a salt it's usually smaller, and in an alloy it also counts how the atoms share the space.", "Our own script averages the atoms' charges, and gives any maximum of the density on a bond between two like atoms of a non-metal or metalloid to those atoms.", "The values leave out spin–orbit coupling.", "The remaining notes are on the crystal's structure and ground state.", "r²SCAN can choose the wrong magnetic order, or give one to a crystal that really has none."], "caution": "The crystal's structure or ground state is in some doubt; see the notes after the results.", "values": {"mean_charges_e": {"Pd": 1.4, "Sb": 3.02, "O": -1.11}, "charges_of_unlike_sites_e": {"O1": -1.03, "O2": -1.18}, "mean_basin_volumes_Å3": {"Pd": 12.2, "Sb": 9.3, "O": 11.9}}, "structure": {"cell": {"a": 4.647, "b": 5.758, "c": 5.177, "beta": 93.55}, "sites": [["Pd", "2e", 0, 0.1539, 0.25], ["Sb", "2f", 0.5, 0.6548, 0.25], ["O", "4g", 0.2386, 0.114, 0.5818], ["O", "4g", 0.2758, 0.3941, 0.0641]], "relaxed_in": "r²SCAN", "starting_structure": "a calculated one from the Open Quantum Materials Database"}, "ground_state": {"method": "r²SCAN", "program": "our DFT code", "energy_above_hull_meV_per_atom": 43, "magnetic_order": "antiferromagnetic"}, "notes_on_the_results": {"notes": ["The remaining notes are on the crystal's structure and ground state.", "The crystal lies 43 meV per atom above another structure of this formula, one from OQMD in space group I4_1md.", "Without a U, the gap in r²SCAN of a compound with moments on an open d shell can be several times too narrow."]}, "run_times": {"this_property": ["Our DFT code, r²SCAN single point with Bader charges (24 atoms, 336 k-points, spin-polarised): 65 s on 16 vCPUs (AMD EPYC)."]}}